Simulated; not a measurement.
{"formula": "SbSiTe3", "space_group": "R-3", "property": "point defect", "of": {"defect": "N on Te's site"}, "method": {"name": "HSE06 supercell at one k-point, with the atoms held where r²SCAN+rVV10 left them after a search in PBEsol, and corrected for its size", "program": "VASP 6.6.1, with our DFT code for the band gap and the permittivities, and pydefect 0.10.1 for the correction", "known_error": "Only two deep acceptors' levels were checked, which were 0.06 and 0.13 eV deeper than measured."}, "notes": ["Charges from +1 to −1 were calculated, in a supercell of 50 atoms whose images lie 11.0 Å apart. There, at one mean-value k-point, away from Γ, VASP relaxed eight defect structures with PBEsol, and then, with r²SCAN+rVV10, the best at each charge that the defect held. A relaxation stops, often at its first step in the second functional, once it is predicted to gain under 4 meV more in the first or 8 meV in the second, and that gain is counted. One that runs out of steps may have up to 50 meV left. The size correction (after Kumagai and Oba) uses a static permittivity of 11 to 45 by axis.", "Only the nearest neighbours are listed, so longer bonds may be left out.", "A shallow level's depth isn't the hybrid's own, since the model takes its mass and permittivity from the study in r²SCAN.", "The remaining notes are on the crystal's structure and ground state.", "Without spin–orbit coupling, a narrow gap in r²SCAN+rVV10 of a compound of Sb, Te, Hg or Tl can be too wide as well as too narrow.", "With spin–orbit coupling a gap in r²SCAN+rVV10 is usually too narrow, so it needn't be nearer the real one than the gap without."], "caution": "Some of these results are doubtful; see the notes after them.", "structure": {"cell": {"a": 7.204, "c": 21.642}, "sites": [["Sb", "6c", 0, 0, 0.1666], ["Si", "6c", 0, 0, 0.4468], ["Te", "18f", -0.0001, 0.3321, 0.5904]], "relaxed_in": "r²SCAN+rVV10", "starting_structure": "a calculated one from the Open Quantum Materials Database"}, "values": {"host_band_gap_eV": 0.92, "stable_charges": [0, -1], "transition_levels": [{"charges": "0/-1", "above_valence_band_eV": 0.01, "below_conduction_band_eV": 0.91, "kind": "shallow acceptor"}]}, "ground_state": {"method": "r²SCAN+rVV10", "program": "our DFT code", "energy_above_hull_meV_per_atom": 0, "magnetic_order": "none"}, "notes_on_the_results": {"notes": ["VASP then ran HSE06 on two of the defect's structures and on the perfect cell, with the atoms held. Those are the states that were stable in r²SCAN or might become so, and the hybrid hasn't tested any other charge. The valence-band top is the perfect cell's highest level, moved by r²SCAN's step from its k-point to the true top, and the gap of 0.9 eV is HSE06's by our DFT code. These values leave out spin–orbit coupling, which narrows the ground state's gap by 0.22 eV.", "As the Fermi level rises through the gap, the defect's charge goes from 0 to −1. (0/−1) is shallow: no deeper state of its hole was found, and a hydrogen-like model with a calculated band mass of 0.74 free-electron masses binds it by roughly 0.013 eV. No positive state was found to be stable in the gap.", "Counting from the valence-band top, the study from r²SCAN+rVV10's energies, in the same gap, has (0/−1) shallow, about 0.013 eV from the valence-band top by a hydrogen-like model.", "At a charge of −1, it has 1 Si at 1.73 Å, where Te had 1 Si at 2.52 Å, and lies 1.1 Å off the site.", "In HSE06 some of the charge is in a band at a charge of 0, so that state is left out.", "These further numbers aren't settled. A state at a charge of 0 isn't counted, since some of the charge is in a band. If it is counted, then by HSE06's own states, at 0 and −1, (0/−1) lies 0.24 eV inside the valence band. The energy of so spread a hole depends on the cell. At its one k-point, the perfect crystal's highest filled level lies 0.31 eV below the valence-band top, and the hole gains up to 0.08 eV by exchange with itself."]}, "run_times": {"this_property": ["Our DFT code, r²SCAN single point, 2 runs (10 atoms): 11 s (32 k-points) and 14 s (5×5×5 k-mesh) on 4 vCPUs (Intel Xeon).", "Our DFT code, r²SCAN single point with band energies, 5 runs (10 atoms): from 12 s (4×4×4 k-mesh, bands at 4 k-points) to 41 s (81 k-points, bands at 90 k-points) on 4 vCPUs (Intel Xeon), summing to 1.7 min.", "Our DFT code, HSE06 single point with band energies (10 atoms, 4×4×4 k-mesh, bands at 2 k-points): 79 s on 16 vCPUs (AMD EPYC).", "Our DFT code, r²SCAN DFPT Γ-point phonons, permittivity and Born charges with their ground state (10 atoms, 5×5×5 k-mesh, further k-points of its own for the field's response): 8.8 min on 4 vCPUs (Intel Xeon 6975P-C).", "pydefect, finite-size charge corrections, 8 runs: 2 to 4 s each on 4 vCPUs (AMD EPYC), summing to 18 s.", "Its runs, timed or not, include those on the perfect crystal, and the semilocal search for the defect's structures."]}}